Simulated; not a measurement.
{"property": "how strain changes a point defect's energies", "host": "hcp Ti", "formula": "Ti", "defect": "Re on a site of Ti", "symbol": "Re_Ti", "method": "Plane-wave PAW DFT, in a supercell of 96 sites with 6×6×4 k-points, Methfessel–Paxton smearing of 0.2 eV and the defect's own symmetry, at 0 K and without vibrations, dispersion or spin–orbit coupling. It started on that site and was rattled and relaxed, and no other site was searched. PBEsol relaxed the atoms to 0.005 eV/Å without strain, and to 0.01 at each strain of the series. r²SCAN and RPBE each moved the atoms again, without strain. Each method has its own lattice and elastic constants, and its cutoff's middle is 390 eV in PBEsol, 450 eV in r²SCAN and 390 eV in RPBE. Each relaxed cell was searched for lower electronic states of that symmetry. A strained one starts from the unstrained structure and magnetic order, so another form may come lower under strain. Dipoles come from the stress less the perfect supercell's, averaged over the defect's own symmetry.", "known_error": "On about 4×4×4 k-points the main method (PBEsol, or RPBE in Fe, Co and Ni) missed 63 measured volumes of solutes and vacancies in elemental metals by just over 25% of their mean size on average, with every clear sign right, which narrowly fails a mark that was set beforehand. It was worst in iron and for both vacancies that were checked, whose contractions came out about twice the measured ones. No compound was checked. The series' departures from straight lines depend on the k-mesh, and are unsure.", "definitions": "Strain and stress are positive in tension. The conventional cell's a lies along x and its b in the plane of x and y, and tensors are listed as xx, yy, zz, yz, xz and xy. The elastic dipole is minus the formation energy's slope in the strain, with the atoms' chemical potentials fixed. The relaxation volume is that energy's slope in the pressure, where 1 Å³ is 6.24 meV/GPa. It's the crystal's change of volume at a fixed number of sites. An atom's listed neighbours are only its nearest, and may leave out bonds that are over about a tenth longer. Under biaxial strain the crystal is a film on the named plane with a free face, and under uniaxial stress a bar along the named direction with free sides, both by linear elasticity. Slopes are for the printed orientation under each equivalent plane or direction. The series takes at each sign the one that lowers the energy most, as if the defect could turn.", "notes": ["In this host the slopes under biaxial strain or uniaxial stress may depend on the k-mesh. In three of eight repeats on a finer k-mesh in non-cubic metals, a single defect's slope under biaxial strain or uniaxial stress moved by 12 to 17%, while its volume held."], "host_crystal": {"space_group": "P6_3/mmc", "a_b_c_Å": {"PBEsol": [2.901, 2.901, 4.589], "r²SCAN": [2.935, 2.935, 4.637], "RPBE": [2.967, 2.967, 4.695]}, "volume_per_atom_Å3": {"PBEsol": 16.72, "r²SCAN": 17.3, "RPBE": 17.89}, "bulk_modulus_GPa": {"PBEsol": 120, "r²SCAN": 118, "RPBE": 106}, "elastic_constants_in_PBEsol_GPa": {"C11": 178, "C12": 95, "C13": 82, "C33": 201, "C44": 41, "C66": 41}}, "structure_in_PBEsol": {"point_group_within_0.04_Å": "mm2", "in_words": "One Re has 6 Ti at 2.61 to 2.68 Å, and lies 0.43 Å from a site of Ti, which in the perfect crystal has 12 neighbours at a mean 2.87 Å. The host's other largest moves are Ti by 0.32 Å and Ti by 0.32 Å.", "nearest_atoms_Å": ["Re 0.00 0.00 0.00", "Ti -1.10 2.37 0.00", "Ti -2.60 -0.23 0.00", "Ti 0.44 1.43 2.23", "Ti -1.02 -1.09 2.23", "Ti 0.44 1.43 -2.23", "Ti -1.02 -1.09 -2.23", "Ti 1.58 -2.50 0.00", "Ti 2.96 -0.12 0.00"]}, "elastic_dipole_eV": {"PBEsol": [-6.2, 1.4, -3.9, 0.0, 0.0, 6.6], "r²SCAN": [-6.1, 0.8, -3.9, 0.0, 0.0, 5.9], "RPBE": [-5.4, 0.6, -3.6, 0.0, 0.0, 5.1]}, "relaxation_volume_Å3": {"PBEsol": -3.8, "r²SCAN": -4.2, "RPBE": -4.3}, "slopes_of_the_formation_energy": {"meV_per_%_of_biaxial_strain": {"(0 0 1)": {"PBEsol": 15, "r²SCAN": 23, "RPBE": 21}}, "meV_per_%_of_strain_under_uniaxial_stress": {"[1 0 0], [0 1 0]": {"PBEsol": 59, "r²SCAN": 54, "RPBE": 48}, "[1 1 0]": {"PBEsol": -104, "r²SCAN": -87, "RPBE": -76}}}, "agreement_of_the_methods": "Each of the defect's volumes and slopes has 3 methods. Of the 4 that aren't close to zero, they agree on every sign, and their range is a median 23% of the largest size.", "series_in_PBEsol": {"hydrostatic_pressure": {"volume_change_%": [-1.5, 0.0, 1.5], "pressure_GPa": [1.85, 0.0, -1.74], "defect": {"change_in_formation_energy_meV": [-42, 0, 42], "mean_distance_from_Re_to_its_6_nearest_Ti_Å": [2.653, 2.66, 2.666]}}, "biaxial_strain_on_(0 0 1)": {"strain_%": [-2.0, -1.0, 0.0, 1.0, 2.0], "stress_GPa": [-4.26, -2.1, 0.0, 2.02, 3.93], "volume_change_per_unit_strain": 1.18, "defect": {"change_in_formation_energy_meV": [-53, -21, 0, 9, 2], "mean_distance_from_Re_to_its_6_nearest_Ti_Å": [2.673, 2.666, 2.66, 2.654, 2.649]}}, "uniaxial_stress_along_[1 0 0]_unless_another_is_named": {"strain_%": [-1.0, 0.0, 1.0], "stress_GPa": [-1.24, 0.0, 1.11], "volume_change_per_unit_strain": 0.34, "defect": {"direction": ["[1 0 0]", null, "[1 1 0]"], "change_in_formation_energy_meV": [-67, 0, -108], "mean_distance_from_Re_to_its_6_nearest_Ti_Å": [2.66, 2.66, 2.656]}}}, "run_times": ["PBEsol relaxation, in the DFT code (96 atoms): 103 s on 32 vCPUs (Intel Xeon).", "PBEsol relaxation and search for lower states of the perfect supercell, in the DFT code (96 atoms): 93 s on 32 vCPUs (AMD EPYC).", "PBEsol relaxation and search for lower states, in the DFT code (96 atoms): 528 s on 32 vCPUs (Intel Xeon).", "PBEsol relaxations and searches for lower states under strain of the perfect supercell, in the DFT code, 4 runs (96 atoms): 123 to 319 s each on 32 vCPUs (AMD EPYC).", "PBEsol relaxations and searches for lower states under strain, in the DFT code, 3 runs (96 atoms): 1,276 to 5,645 s each on 32 vCPUs (Intel Xeon).", "r²SCAN relaxation and search for lower states of the perfect supercell, in the DFT code (96 atoms): 90 s on 32 vCPUs (AMD EPYC).", "r²SCAN relaxation and search for lower states, in the DFT code (96 atoms): 988 s on 32 vCPUs (AMD EPYC).", "RPBE relaxation and search for lower states of the perfect supercell, in the DFT code (96 atoms): 54 s on 32 vCPUs (AMD EPYC).", "RPBE relaxation and search for lower states, in the DFT code (96 atoms): 1,191 s on 32 vCPUs (Intel Xeon)."]}